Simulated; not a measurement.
{"material": "amorphous La₀.₇Sc₀.₃O₁.₂₉N₀.₁₄ on GaN", "family": "amorphous insulators on GaN and silicon carbide", "design": {"channel": "GaN", "host": "La", "guest": "Sc", "share": 0.3, "nitrogen": 0.1}, "what": "one periodic stack of amorphous La₀.₇Sc₀.₃O₁.₂₉N₀.₁₄ and GaN(0001), with two interfaces", "formula": "Ga120La30Sc13H18N127O63", "method": "Quenched from the melt with the learned potential PET-MAD, and partly relaxed in r²SCAN with the channel's inner planes held. The barriers use this stack's line-up, HSE06 edges for the channel, and dielectric-dependent PBE0 edges for the vibrating glass. The channel is two mirrored halves, whose backs are capped with hydrogen and face each other across a gap.", "check_against_measurements": {"summary": "Barriers for holes were compared with 18 photoemission values from three groups, mostly of simple oxides on GaN. A change of insulator within one group's values was 0.63 eV off, against 1.03 eV for predicting no change, but among the metal oxides alone it was hardly better than predicting no change. Barriers for electrons failed the same check (1.6 eV off, no better than no change), and oxynitrides, the interface's own dipole and the other properties are unchecked.", "properties": {"barrier for holes": {"bar": "missed, with an error in a change of 0.63 eV, where 0.5 was allowed and predicting no change gives 1.03", "least_change_taken_as_resolved": "0.65 eV"}}, "failed": {"barrier for electrons": "an error in a change of 1.63 eV, against a bar of 0.50 and 1.60 for predicting no change"}}, "known_limit": "Against 12 measured cases on GaN and SiC, ten of this method's conduction edges were within about 0.8 eV, as often high as low. MgO's was about 3 eV too low, and that of an oxide of Al and Ti 1.5 eV too high. So a change in the barrier for electrons between insulators was no better than predicting none.", "caveats": ["By our own rule, a cell is partly crystallised if its cations' strongest Bragg peak is over half a perfect crystal's. Glassy ones have 0.15 to 0.4 of it, and some lie between.", "The hybrid's gaps of these glasses can miss those of real films by about 2 eV either way. Silica's is 9.9 eV against a measured 8.9 (Afanas'ev and Stesmans, 2000), and MgO's barriers on GaN are 2.3 eV for holes and 0.1 for electrons, against a measured 1.2 and 2.8 (Supardan and colleagues, 2019)."], "against_photoemission": "This very pair wasn't compared. In the check's La₂O₃ on GaN, the barrier for holes is 0.97 eV below one group's measured value. Nitrogen moves the valence edge, and this design may miss by another amount.", "quench_ps": 13.8, "partly_crystallised": false, "strongest_bragg_peak_of_the_cations": 0.346, "barriers_ev": {"electrons": 2.012, "holes": -1.227}, "r2scan_gap_at_one_k_point_ev": 0.879, "largest_force_left_ev_angstrom": 0.075, "structure_from_learned_potential": {"lattice_angstrom": [[9.567, 5.524, 0.0], [-9.567, 5.524, 0.0], [0.0, 0.0, 48.316]], "sites_fractional": [["Ga", 0.005, 0.5096, 0.5843], ["Ga", 0.1696, 0.8293, 0.5706], ["Ga", 0.01, 0.0071, 0.5811], ["Ga", 0.1636, 0.3426, 0.5819], ["Ga", 0.3451, 0.669, 0.5819], ["Ga", 0.3386, 0.1747, 0.5849], ["Ga", 0.5055, 0.4973, 0.5802], ["Ga", 0.6711, 0.8379, 0.5815], ["Ga", 0.4993, 0.0007, 0.5829], ["Ga", 0.6677, 0.3282, 0.584], ["Ga", 0.8334, 0.6695, 0.5681], ["Ga", 0.831, 0.1603, 0.5823], ["N", 0.1748, 0.6644, 0.5668], ["N", 0.3335, 0.0029, 0.5683], ["N", 0.1726, 0.1769, 0.5687], ["N", 0.3374, 0.5002, 0.5679], ["N", 0.5043, 0.8378, 0.568], ["N", 0.5047, 0.3306, 0.5677], ["N", 0.667, 0.6718, 0.5658], ["N", 0.84, 0.9997, 0.5677], ["N", 0.6658, 0.1629, 0.5684], ["N", 0.836, 0.5021, 0.5674], ["N", 0.0047, 0.8369, 0.5658], ["N", 0.9937, 0.3363, 0.569], ["Ga", 0.1674, 0.6624, 0.526], ["Ga", 0.3377, 0.0048, 0.5266], ["Ga", 0.1689, 0.1695, 0.528], ["Ga", 0.3332, 0.4993, 0.5273], ["Ga", 0.5002, 0.8343, 0.5275], ["Ga", 0.5008, 0.3325, 0.5277], ["Ga", 0.6623, 0.6672, 0.5253], ["Ga", 0.8339, 0.0004, 0.5273], ["Ga", 0.6669, 0.1661, 0.5278], ["Ga", 0.8332, 0.4949, 0.5264], ["Ga", 0.0016, 0.837, 0.5241], ["Ga", 0.9988, 0.3328, 0.528], ["N", 0.0, 0.5, 0.5137], ["N", 0.1667, 0.8333, 0.5137], ["N", 0.0, 0.0, 0.5137], ["N", 0.1667, 0.3333, 0.5137], ["N", 0.3333, 0.6667, 0.5137], ["N", 0.3333, 0.1667, 0.5137], ["N", 0.5, 0.5, 0.5137], ["N", 0.6667, 0.8333, 0.5137], ["N", 0.5, 0.0, 0.5137], ["N", 0.6667, 0.3333, 0.5137], ["N", 0.8333, 0.6667, 0.5137], ["N", 0.8333, 0.1667, 0.5137], ["Ga", 0.0, 0.5, 0.4732], ["Ga", 0.1667, 0.8333, 0.4732], ["Ga", 0.0, 0.0, 0.4732], ["Ga", 0.1667, 0.3333, 0.4732], ["Ga", 0.3333, 0.6667, 0.4732], ["Ga", 0.3333, 0.1667, 0.4732], ["Ga", 0.5, 0.5, 0.4732], ["Ga", 0.6667, 0.8333, 0.4732], ["Ga", 0.5, 0.0, 0.4732], ["Ga", 0.6667, 0.3333, 0.4732], ["Ga", 0.8333, 0.6667, 0.4732], ["Ga", 0.8333, 0.1667, 0.4732], ["N", 0.1667, 0.6667, 0.4599], ["N", 0.3333, 1.0, 0.4599], ["N", 0.1667, 0.1667, 0.4599], ["N", 0.3333, 0.5, 0.4599], ["N", 0.5, 0.8333, 0.4599], ["N", 0.5, 0.3333, 0.4599], ["N", 0.6667, 0.6667, 0.4599], ["N", 0.8333, 1.0, 0.4599], ["N", 0.6667, 0.1667, 0.4599], ["N", 0.8333, 0.5, 0.4599], ["N", 0.0, 0.8333, 0.4599], ["N", 1.0, 0.3333, 0.4599], ["Ga", 0.1667, 0.6667, 0.4194], ["Ga", 0.3333, 1.0, 0.4194], ["Ga", 0.1667, 0.1667, 0.4194], ["Ga", 0.3333, 0.5, 0.4194], ["Ga", 0.5, 0.8333, 0.4194], ["Ga", 0.5, 0.3333, 0.4194], ["Ga", 0.6667, 0.6667, 0.4194], ["Ga", 0.8333, 1.0, 0.4194], ["Ga", 0.6667, 0.1667, 0.4194], ["Ga", 0.8333, 0.5, 0.4194], ["Ga", 0.0, 0.8333, 0.4194], ["Ga", 1.0, 0.3333, 0.4194], ["N", 0.0, 0.5, 0.4062], ["N", 0.1667, 0.8333, 0.4062], ["N", 0.0, 0.0, 0.4062], ["N", 0.1667, 0.3333, 0.4062], ["N", 0.3333, 0.6667, 0.4062], ["N", 0.3333, 0.1667, 0.4062], ["N", 0.5, 0.5, 0.4062], ["N", 0.6667, 0.8333, 0.4062], ["N", 0.5, 0.0, 0.4062], ["N", 0.6667, 0.3333, 0.4062], ["N", 0.8333, 0.6667, 0.4062], ["N", 0.8333, 0.1667, 0.4062], ["Ga", 0.0, 0.5, 0.3657], ["Ga", 0.1667, 0.8333, 0.3657], ["Ga", 0.0, 0.0, 0.3657], ["Ga", 0.1667, 0.3333, 0.3657], ["Ga", 0.3333, 0.6667, 0.3657], ["Ga", 0.3333, 0.1667, 0.3657], ["Ga", 0.5, 0.5, 0.3657], ["Ga", 0.6667, 0.8333, 0.3657], ["Ga", 0.5, 0.0, 0.3657], ["Ga", 0.6667, 0.3333, 0.3657], ["Ga", 0.8333, 0.6667, 0.3657], ["Ga", 0.8333, 0.1667, 0.3657], ["N", 0.1667, 0.6667, 0.3524], ["N", 0.3333, 1.0, 0.3524], ["N", 0.1667, 0.1667, 0.3524], ["N", 0.3333, 0.5, 0.3524], ["N", 0.5, 0.8333, 0.3524], ["N", 0.5, 0.3333, 0.3524], ["N", 0.6667, 0.6667, 0.3524], ["N", 0.8333, 1.0, 0.3524], ["N", 0.6667, 0.1667, 0.3524], ["N", 0.8333, 0.5, 0.3524], ["N", 0.0, 0.8333, 0.3524], ["N", 1.0, 0.3333, 0.3524], ["H", 0.3333, 1.0, 0.3313], ["H", 0.1667, 0.1667, 0.3313], ["H", 0.3333, 0.5, 0.3313], ["H", 0.5, 0.8333, 0.3313], ["H", 0.6667, 0.6667, 0.3313], ["H", 0.6667, 0.1667, 0.3313], ["H", 0.8333, 0.5, 0.3313], ["H", 0.0, 0.8333, 0.3313], ["H", 1.0, 0.3333, 0.3313], ["Ga", 0.0003, 0.5021, 0.9994], ["Ga", 0.1641, 0.8315, 0.9971], ["Ga", 0.9975, 0.9958, 0.9978], ["Ga", 0.1747, 0.3306, 0.0005], ["Ga", 0.3309, 0.6651, 0.9988], ["Ga", 0.3286, 0.1642, 0.0105], ["Ga", 0.4996, 0.5051, 0.999], ["Ga", 0.6704, 0.8371, 0.9996], ["Ga", 0.504, 0.0023, 0.0095], ["Ga", 0.6594, 0.3316, 0.0012], ["Ga", 0.8348, 0.6658, 0.0001], ["Ga", 0.8369, 0.1684, 0.9976], ["N", 0.1657, 0.668, 0.0127], ["N", 0.3329, 0.9977, 0.0139], ["N", 0.1602, 0.1596, 0.0149], ["N", 0.3356, 0.503, 0.0137], ["N", 0.5, 0.8326, 0.0133], ["N", 0.4952, 0.3348, 0.0141], ["N", 0.6675, 0.6684, 0.0131], ["N", 0.8347, 0.0039, 0.0127], ["N", 0.6712, 0.1699, 0.014], ["N", 0.8301, 0.496, 0.0132], ["N", 0.0016, 0.8333, 0.0128], ["N", 0.0046, 0.3343, 0.0116], ["Ga", 0.1664, 0.6666, 0.0531], ["Ga", 0.3308, 0.9967, 0.0559], ["Ga", 0.1621, 0.1656, 0.0553], ["Ga", 0.334, 0.5006, 0.0537], ["Ga", 0.5, 0.8297, 0.0546], ["Ga", 0.5022, 0.3369, 0.0551], ["Ga", 0.6673, 0.667, 0.0535], ["Ga", 0.8338, 0.0008, 0.0531], ["Ga", 0.6707, 0.1697, 0.055], ["Ga", 0.8343, 0.5008, 0.0537], ["Ga", 0.0003, 0.8338, 0.0531], ["Ga", 0.0006, 0.3338, 0.0529], ["N", 0.0, 0.5, 0.067], ["N", 0.1667, 0.8333, 0.067], ["N", 0.0, 0.0, 0.067], ["N", 0.1667, 0.3333, 0.067], ["N", 0.3333, 0.6667, 0.067], ["N", 0.3333, 0.1667, 0.067], ["N", 0.5, 0.5, 0.067], ["N", 0.6667, 0.8333, 0.067], ["N", 0.5, 0.0, 0.067], ["N", 0.6667, 0.3333, 0.067], ["N", 0.8333, 0.6667, 0.067], ["N", 0.8333, 0.1667, 0.067], ["Ga", 0.0, 0.5, 0.1075], ["Ga", 0.1667, 0.8333, 0.1075], ["Ga", 0.0, 0.0, 0.1075], ["Ga", 0.1667, 0.3333, 0.1075], ["Ga", 0.3333, 0.6667, 0.1075], ["Ga", 0.3333, 0.1667, 0.1075], ["Ga", 0.5, 0.5, 0.1075], ["Ga", 0.6667, 0.8333, 0.1075], ["Ga", 0.5, 0.0, 0.1075], ["Ga", 0.6667, 0.3333, 0.1075], ["Ga", 0.8333, 0.6667, 0.1075], ["Ga", 0.8333, 0.1667, 0.1075], ["N", 0.1667, 0.6667, 0.1208], ["N", 0.3333, 1.0, 0.1208], ["N", 0.1667, 0.1667, 0.1208], ["N", 0.3333, 0.5, 0.1208], ["N", 0.5, 0.8333, 0.1208], ["N", 0.5, 0.3333, 0.1208], ["N", 0.6667, 0.6667, 0.1208], ["N", 0.8333, 1.0, 0.1208], ["N", 0.6667, 0.1667, 0.1208], ["N", 0.8333, 0.5, 0.1208], ["N", 0.0, 0.8333, 0.1208], ["N", 1.0, 0.3333, 0.1208], ["Ga", 0.1667, 0.6667, 0.1613], ["Ga", 0.3333, 1.0, 0.1613], ["Ga", 0.1667, 0.1667, 0.1613], ["Ga", 0.3333, 0.5, 0.1613], ["Ga", 0.5, 0.8333, 0.1613], ["Ga", 0.5, 0.3333, 0.1613], ["Ga", 0.6667, 0.6667, 0.1613], ["Ga", 0.8333, 1.0, 0.1613], ["Ga", 0.6667, 0.1667, 0.1613], ["Ga", 0.8333, 0.5, 0.1613], ["Ga", 0.0, 0.8333, 0.1613], ["Ga", 1.0, 0.3333, 0.1613], ["N", 0.0, 0.5, 0.1745], ["N", 0.1667, 0.8333, 0.1745], ["N", 0.0, 0.0, 0.1745], ["N", 0.1667, 0.3333, 0.1745], ["N", 0.3333, 0.6667, 0.1745], ["N", 0.3333, 0.1667, 0.1745], ["N", 0.5, 0.5, 0.1745], ["N", 0.6667, 0.8333, 0.1745], ["N", 0.5, 0.0, 0.1745], ["N", 0.6667, 0.3333, 0.1745], ["N", 0.8333, 0.6667, 0.1745], ["N", 0.8333, 0.1667, 0.1745], ["Ga", 0.0, 0.5, 0.215], ["Ga", 0.1667, 0.8333, 0.215], ["Ga", 0.0, 0.0, 0.215], ["Ga", 0.1667, 0.3333, 0.215], ["Ga", 0.3333, 0.6667, 0.215], ["Ga", 0.3333, 0.1667, 0.215], ["Ga", 0.5, 0.5, 0.215], ["Ga", 0.6667, 0.8333, 0.215], ["Ga", 0.5, 0.0, 0.215], ["Ga", 0.6667, 0.3333, 0.215], ["Ga", 0.8333, 0.6667, 0.215], ["Ga", 0.8333, 0.1667, 0.215], ["N", 0.1667, 0.6667, 0.2283], ["N", 0.3333, 1.0, 0.2283], ["N", 0.1667, 0.1667, 0.2283], ["N", 0.3333, 0.5, 0.2283], ["N", 0.5, 0.8333, 0.2283], ["N", 0.5, 0.3333, 0.2283], ["N", 0.6667, 0.6667, 0.2283], ["N", 0.8333, 1.0, 0.2283], ["N", 0.6667, 0.1667, 0.2283], ["N", 0.8333, 0.5, 0.2283], ["N", 0.0, 0.8333, 0.2283], ["N", 1.0, 0.3333, 0.2283], ["H", 0.3333, 1.0, 0.2494], ["H", 0.1667, 0.1667, 0.2494], ["H", 0.3333, 0.5, 0.2494], ["H", 0.5, 0.8333, 0.2494], ["H", 0.6667, 0.6667, 0.2494], ["H", 0.6667, 0.1667, 0.2494], ["H", 0.8333, 0.5, 0.2494], ["H", 0.0, 0.8333, 0.2494], ["H", 1.0, 0.3333, 0.2494], ["O", 0.0287, 0.7766, 0.8761], ["O", 0.682, 0.5088, 0.8491], ["O", 0.3688, 0.6636, 0.6198], ["Sc", 0.4321, 0.7745, 0.8149], ["Sc", 0.0814, 0.404, 0.8238], ["O", 0.4247, 0.3431, 0.8998], ["O", 0.5884, 0.9095, 0.9054], ["La", 0.7633, 0.9531, 0.7169], ["N", 0.4112, 0.4762, 0.6711], ["O", 0.1027, 0.3743, 0.7832], ["O", 0.2029, 0.3309, 0.8437], ["O", 0.4223, 0.0772, 0.7735], ["La", 0.6304, 0.5514, 0.6976], ["O", 0.5413, 0.9069, 0.7378], ["O", 0.188, 0.8524, 0.9601], ["O", 0.8804, 0.2611, 0.835], ["O", 0.0362, 0.1085, 0.6784], ["N", 0.3443, 0.1673, 0.6236], ["O", 0.8142, 0.1161, 0.6204], ["La", 0.753, 0.3789, 0.8099], ["O", 0.227, 0.3224, 0.9649], ["La", 0.7167, 0.0395, 0.8453], ["La", 0.2878, 0.9771, 0.8812], ["O", 0.2438, 0.7475, 0.6674], ["O", 0.6393, 0.4963, 0.7878], ["Sc", 0.4917, 0.7009, 0.752], ["La", 0.1356, 0.0249, 0.7121], ["O", 0.3176, 0.2821, 0.7928], ["O", 0.3183, 0.0358, 0.6792], ["La", 0.4404, 0.8997, 0.9394], ["La", 0.7848, 0.321, 0.7196], ["O", 0.58, 0.3235, 0.7107], ["Sc", 0.1518, 0.2281, 0.7683], ["O", 0.8114, 0.4396, 0.9109], ["La", 0.615, 0.3371, 0.8815], ["O", 0.2987, 0.6483, 0.7312], ["La", 0.3851, 0.878, 0.7042], ["O", 0.8006, 0.1407, 0.7398], ["La", 0.8726, 0.0319, 0.9287], ["O", 0.4777, 0.9894, 0.6217], ["O", 0.522, 0.5024, 0.9611], ["Sc", 0.2064, 0.9301, 0.7746], ["La", 0.892, 0.3209, 0.6455], ["O", 0.4402, 0.1034, 0.9177], ["La", 0.2249, 0.9191, 0.6366], ["O", 0.9969, 0.0064, 0.9607], ["La", 0.8014, 0.7459, 0.864], ["Sc", 0.1945, 0.5769, 0.643], ["O", 0.6871, 0.152, 0.6712], ["La", 0.2259, 0.2579, 0.6463], ["O", 0.9889, 0.5187, 0.8109], ["O", 0.0753, 0.015, 0.768], ["O", 0.5576, 0.7207, 0.8434], ["La", 0.023, 0.6619, 0.6931], ["O", 0.0781, 0.4587, 0.6781], ["O", 0.7113, 0.6798, 0.6589], ["O", 0.7967, 0.7668, 0.9115], ["Sc", 0.6811, 0.6815, 0.9451], ["La", 0.4031, 0.7144, 0.8787], ["La", 0.4699, 0.4913, 0.8188], ["O", 0.8108, 0.4865, 0.6751], ["O", 0.6727, 0.8416, 0.9617], ["La", 0.3997, 0.2696, 0.9432], ["O", 0.2586, 0.7792, 0.909], ["O", 0.0405, 0.9898, 0.6177], ["O", 0.3352, 0.6699, 0.9614], ["O", 0.8361, 0.6659, 0.9622], ["La", 0.1252, 0.7337, 0.8327], ["N", 0.39, 0.8893, 0.8492], ["Sc", 0.5247, 0.6408, 0.6412], ["O", 0.4274, 0.6279, 0.7892], ["La", 0.4776, 0.3108, 0.7556], ["O", 0.5684, 0.2053, 0.8411], ["O", 0.7023, 0.8057, 0.7541], ["O", 0.8765, 0.9576, 0.844], ["O", 0.6676, 0.8349, 0.6198], ["Sc", 0.2224, 0.3018, 0.8843], ["La", 0.8113, 0.5811, 0.6303], ["Sc", 0.8006, 0.3485, 0.9456], ["O", 0.6036, 0.8633, 0.676], ["O", 0.9853, 0.5014, 0.9607], ["La", 0.847, 0.7181, 0.7607], ["O", 0.6885, 0.28, 0.7655], ["La", 0.1242, 0.5977, 0.7665], ["O", 0.8258, 0.1841, 0.9592], ["Sc", 0.4358, 0.0379, 0.8174], ["O", 0.9276, 0.5512, 0.7371], ["O", 0.1806, 0.1063, 0.873], ["Sc", 0.614, 0.0657, 0.7662], ["La", 0.259, 0.4425, 0.708], ["O", 0.2265, 0.9833, 0.8201], ["O", 0.6215, 0.2991, 0.964], ["N", 0.7076, 0.3428, 0.6219], ["La", 0.1057, 0.0956, 0.8288], ["O", 0.194, 0.8589, 0.733], ["N", 0.2417, 0.249, 0.7321], ["La", 0.1691, 0.4567, 0.9379], ["O", 0.2939, 0.5005, 0.9001], ["O", 0.0587, 0.2391, 0.9105], ["La", 0.5356, 0.2359, 0.6568], ["O", 0.5561, 0.5186, 0.6164], ["Sc", 0.6295, 0.9821, 0.6421], ["La", 0.8804, 0.9149, 0.6518], ["O", 0.2864, 0.7966, 0.7916], ["O", 0.4879, 0.5376, 0.7331], ["O", 0.142, 0.3684, 0.62], ["N", 0.0283, 0.5669, 0.6219], ["O", 0.0099, 0.802, 0.6595], ["N", 0.5937, 0.9877, 0.8047], ["La", 0.0117, 0.7134, 0.9268], ["O", 0.0279, 0.7529, 0.7874], ["O", 0.892, 0.8116, 0.7147], ["O", 0.2398, 0.6023, 0.8372]]}, "structure_after_r2scan": {"lattice_angstrom": [[9.567, 5.524, 0.0], [-9.567, 5.524, 0.0], [0.0, 0.0, 48.316]], "sites_fractional": [["Ga", 0.0028, 0.5077, 0.5844], ["Ga", 0.167, 0.8272, 0.5713], ["Ga", 0.0077, 0.006, 0.5811], ["Ga", 0.1611, 0.3411, 0.5818], ["Ga", 0.3435, 0.6677, 0.5821], ["Ga", 0.3373, 0.1736, 0.5852], ["Ga", 0.5032, 0.4965, 0.581], ["Ga", 0.6698, 0.8364, 0.5819], ["Ga", 0.497, 0.9986, 0.5822], ["Ga", 0.6645, 0.3253, 0.5842], ["Ga", 0.8321, 0.6676, 0.5689], ["Ga", 0.8284, 0.1587, 0.582], ["N", 0.1738, 0.6635, 0.5667], ["N", 0.3312, 0.0009, 0.568], ["N", 0.1706, 0.1757, 0.5686], ["N", 0.3358, 0.4991, 0.5679], ["N", 0.5034, 0.836, 0.5678], ["N", 0.5031, 0.3307, 0.5677], ["N", 0.6658, 0.6703, 0.5661], ["N", 0.8381, 0.9984, 0.5674], ["N", 0.6637, 0.1612, 0.5679], ["N", 0.8337, 0.5001, 0.5673], ["N", 0.0027, 0.8353, 0.5656], ["N", 0.9914, 0.3342, 0.5685], ["Ga", 0.1676, 0.6626, 0.5264], ["Ga", 0.3369, 0.0043, 0.527], ["Ga", 0.1689, 0.1697, 0.5283], ["Ga", 0.3331, 0.4992, 0.5277], ["Ga", 0.5001, 0.834, 0.5277], ["Ga", 0.5006, 0.3326, 0.528], ["Ga", 0.6623, 0.6672, 0.5258], ["Ga", 0.8336, 0.0002, 0.5275], ["Ga", 0.6666, 0.1661, 0.5279], ["Ga", 0.8329, 0.4949, 0.5268], ["Ga", 0.0012, 0.8366, 0.5246], ["Ga", 0.9984, 0.3325, 0.5282], ["N", 0.0, 0.5, 0.5137], ["N", 0.1667, 0.8333, 0.5137], ["N", 0.0, 0.0, 0.5137], ["N", 0.1667, 0.3333, 0.5137], ["N", 0.3333, 0.6667, 0.5137], ["N", 0.3333, 0.1667, 0.5137], ["N", 0.5, 0.5, 0.5137], ["N", 0.6667, 0.8333, 0.5137], ["N", 0.5, 0.0, 0.5137], ["N", 0.6667, 0.3333, 0.5137], ["N", 0.8333, 0.6667, 0.5137], ["N", 0.8333, 0.1667, 0.5137], ["Ga", 0.0, 0.5, 0.4732], ["Ga", 0.1667, 0.8333, 0.4732], ["Ga", 0.0, 0.0, 0.4732], ["Ga", 0.1667, 0.3333, 0.4732], ["Ga", 0.3333, 0.6667, 0.4732], ["Ga", 0.3333, 0.1667, 0.4732], ["Ga", 0.5, 0.5, 0.4732], ["Ga", 0.6667, 0.8333, 0.4732], ["Ga", 0.5, 0.0, 0.4732], ["Ga", 0.6667, 0.3333, 0.4732], ["Ga", 0.8333, 0.6667, 0.4732], ["Ga", 0.8333, 0.1667, 0.4732], ["N", 0.1667, 0.6667, 0.4599], ["N", 0.3333, 1.0, 0.4599], ["N", 0.1667, 0.1667, 0.4599], ["N", 0.3333, 0.5, 0.4599], ["N", 0.5, 0.8333, 0.4599], ["N", 0.5, 0.3333, 0.4599], ["N", 0.6667, 0.6667, 0.4599], ["N", 0.8333, 1.0, 0.4599], ["N", 0.6667, 0.1667, 0.4599], ["N", 0.8333, 0.5, 0.4599], ["N", 0.0, 0.8333, 0.4599], ["N", 1.0, 0.3333, 0.4599], ["Ga", 0.1667, 0.6667, 0.4194], ["Ga", 0.3333, 1.0, 0.4194], ["Ga", 0.1667, 0.1667, 0.4194], ["Ga", 0.3333, 0.5, 0.4194], ["Ga", 0.5, 0.8333, 0.4194], ["Ga", 0.5, 0.3333, 0.4194], ["Ga", 0.6667, 0.6667, 0.4194], ["Ga", 0.8333, 1.0, 0.4194], ["Ga", 0.6667, 0.1667, 0.4194], ["Ga", 0.8333, 0.5, 0.4194], ["Ga", 0.0, 0.8333, 0.4194], ["Ga", 1.0, 0.3333, 0.4194], ["N", 0.0, 0.5, 0.4062], ["N", 0.1667, 0.8333, 0.4062], ["N", 0.0, 0.0, 0.4062], ["N", 0.1667, 0.3333, 0.4062], ["N", 0.3333, 0.6667, 0.4062], ["N", 0.3333, 0.1667, 0.4062], ["N", 0.5, 0.5, 0.4062], ["N", 0.6667, 0.8333, 0.4062], ["N", 0.5, 0.0, 0.4062], ["N", 0.6667, 0.3333, 0.4062], ["N", 0.8333, 0.6667, 0.4062], ["N", 0.8333, 0.1667, 0.4062], ["Ga", 0.0, 0.5, 0.3657], ["Ga", 0.1667, 0.8333, 0.3657], ["Ga", 0.0, 0.0, 0.3657], ["Ga", 0.1667, 0.3333, 0.3657], ["Ga", 0.3333, 0.6667, 0.3657], ["Ga", 0.3333, 0.1667, 0.3657], ["Ga", 0.5, 0.5, 0.3657], ["Ga", 0.6667, 0.8333, 0.3657], ["Ga", 0.5, 0.0, 0.3657], ["Ga", 0.6667, 0.3333, 0.3657], ["Ga", 0.8333, 0.6667, 0.3657], ["Ga", 0.8333, 0.1667, 0.3657], ["N", 0.1667, 0.6667, 0.3524], ["N", 0.3333, 1.0, 0.3524], ["N", 0.1667, 0.1667, 0.3524], ["N", 0.3333, 0.5, 0.3524], ["N", 0.5, 0.8333, 0.3524], ["N", 0.5, 0.3333, 0.3524], ["N", 0.6667, 0.6667, 0.3524], ["N", 0.8333, 1.0, 0.3524], ["N", 0.6667, 0.1667, 0.3524], ["N", 0.8333, 0.5, 0.3524], ["N", 0.0, 0.8333, 0.3524], ["N", 1.0, 0.3333, 0.3524], ["H", 0.3333, 1.0, 0.3313], ["H", 0.1667, 0.1667, 0.3313], ["H", 0.3333, 0.5, 0.3313], ["H", 0.5, 0.8333, 0.3313], ["H", 0.6667, 0.6667, 0.3313], ["H", 0.6667, 0.1667, 0.3313], ["H", 0.8333, 0.5, 0.3313], ["H", 0.0, 0.8333, 0.3313], ["H", 1.0, 0.3333, 0.3313], ["Ga", 0.9989, 0.5013, 0.999], ["Ga", 0.1627, 0.8307, 0.9964], ["Ga", 0.9961, 0.9946, 0.9969], ["Ga", 0.1734, 0.3295, 0.9998], ["Ga", 0.3298, 0.6641, 0.9985], ["Ga", 0.3285, 0.1647, 0.0095], ["Ga", 0.4979, 0.5034, 0.9985], ["Ga", 0.6691, 0.8367, 0.9992], ["Ga", 0.5036, 0.0026, 0.0088], ["Ga", 0.6588, 0.3316, 0.0008], ["Ga", 0.8341, 0.6654, 0.9997], ["Ga", 0.8358, 0.1672, 0.9973], ["N", 0.1646, 0.6674, 0.0126], ["N", 0.3324, 0.9979, 0.0138], ["N", 0.1595, 0.1587, 0.0146], ["N", 0.3345, 0.5019, 0.0137], ["N", 0.499, 0.8326, 0.0132], ["N", 0.4952, 0.3348, 0.0143], ["N", 0.6665, 0.6679, 0.013], ["N", 0.834, 0.003, 0.0126], ["N", 0.6708, 0.1697, 0.014], ["N", 0.8294, 0.4958, 0.0132], ["N", 0.0007, 0.8328, 0.0127], ["N", 0.0036, 0.3335, 0.0116], ["Ga", 0.1661, 0.6666, 0.0527], ["Ga", 0.3307, 0.9969, 0.0553], ["Ga", 0.162, 0.1655, 0.0547], ["Ga", 0.3338, 0.5005, 0.0533], ["Ga", 0.4999, 0.8298, 0.0542], ["Ga", 0.5019, 0.3367, 0.0548], ["Ga", 0.6672, 0.667, 0.0531], ["Ga", 0.8338, 0.0008, 0.0527], ["Ga", 0.6707, 0.1696, 0.0545], ["Ga", 0.8342, 0.5009, 0.0534], ["Ga", 0.0001, 0.8337, 0.0527], ["Ga", 0.0005, 0.3338, 0.0525], ["N", 0.0, 0.5, 0.067], ["N", 0.1667, 0.8333, 0.067], ["N", 0.0, 0.0, 0.067], ["N", 0.1667, 0.3333, 0.067], ["N", 0.3333, 0.6667, 0.067], ["N", 0.3333, 0.1667, 0.067], ["N", 0.5, 0.5, 0.067], ["N", 0.6667, 0.8333, 0.067], ["N", 0.5, 0.0, 0.067], ["N", 0.6667, 0.3333, 0.067], ["N", 0.8333, 0.6667, 0.067], ["N", 0.8333, 0.1667, 0.067], ["Ga", 0.0, 0.5, 0.1075], ["Ga", 0.1667, 0.8333, 0.1075], ["Ga", 0.0, 0.0, 0.1075], ["Ga", 0.1667, 0.3333, 0.1075], ["Ga", 0.3333, 0.6667, 0.1075], ["Ga", 0.3333, 0.1667, 0.1075], ["Ga", 0.5, 0.5, 0.1075], ["Ga", 0.6667, 0.8333, 0.1075], ["Ga", 0.5, 0.0, 0.1075], ["Ga", 0.6667, 0.3333, 0.1075], ["Ga", 0.8333, 0.6667, 0.1075], ["Ga", 0.8333, 0.1667, 0.1075], ["N", 0.1667, 0.6667, 0.1208], ["N", 0.3333, 1.0, 0.1208], ["N", 0.1667, 0.1667, 0.1208], ["N", 0.3333, 0.5, 0.1208], ["N", 0.5, 0.8333, 0.1208], ["N", 0.5, 0.3333, 0.1208], ["N", 0.6667, 0.6667, 0.1208], ["N", 0.8333, 1.0, 0.1208], ["N", 0.6667, 0.1667, 0.1208], ["N", 0.8333, 0.5, 0.1208], ["N", 0.0, 0.8333, 0.1208], ["N", 1.0, 0.3333, 0.1208], ["Ga", 0.1667, 0.6667, 0.1613], ["Ga", 0.3333, 1.0, 0.1613], ["Ga", 0.1667, 0.1667, 0.1613], ["Ga", 0.3333, 0.5, 0.1613], ["Ga", 0.5, 0.8333, 0.1613], ["Ga", 0.5, 0.3333, 0.1613], ["Ga", 0.6667, 0.6667, 0.1613], ["Ga", 0.8333, 1.0, 0.1613], ["Ga", 0.6667, 0.1667, 0.1613], ["Ga", 0.8333, 0.5, 0.1613], ["Ga", 0.0, 0.8333, 0.1613], ["Ga", 1.0, 0.3333, 0.1613], ["N", 0.0, 0.5, 0.1745], ["N", 0.1667, 0.8333, 0.1745], ["N", 0.0, 0.0, 0.1745], ["N", 0.1667, 0.3333, 0.1745], ["N", 0.3333, 0.6667, 0.1745], ["N", 0.3333, 0.1667, 0.1745], ["N", 0.5, 0.5, 0.1745], ["N", 0.6667, 0.8333, 0.1745], ["N", 0.5, 0.0, 0.1745], ["N", 0.6667, 0.3333, 0.1745], ["N", 0.8333, 0.6667, 0.1745], ["N", 0.8333, 0.1667, 0.1745], ["Ga", 0.0, 0.5, 0.215], ["Ga", 0.1667, 0.8333, 0.215], ["Ga", 0.0, 0.0, 0.215], ["Ga", 0.1667, 0.3333, 0.215], ["Ga", 0.3333, 0.6667, 0.215], ["Ga", 0.3333, 0.1667, 0.215], ["Ga", 0.5, 0.5, 0.215], ["Ga", 0.6667, 0.8333, 0.215], ["Ga", 0.5, 0.0, 0.215], ["Ga", 0.6667, 0.3333, 0.215], ["Ga", 0.8333, 0.6667, 0.215], ["Ga", 0.8333, 0.1667, 0.215], ["N", 0.1667, 0.6667, 0.2283], ["N", 0.3333, 1.0, 0.2283], ["N", 0.1667, 0.1667, 0.2283], ["N", 0.3333, 0.5, 0.2283], ["N", 0.5, 0.8333, 0.2283], ["N", 0.5, 0.3333, 0.2283], ["N", 0.6667, 0.6667, 0.2283], ["N", 0.8333, 1.0, 0.2283], ["N", 0.6667, 0.1667, 0.2283], ["N", 0.8333, 0.5, 0.2283], ["N", 0.0, 0.8333, 0.2283], ["N", 1.0, 0.3333, 0.2283], ["H", 0.3333, 1.0, 0.2494], ["H", 0.1667, 0.1667, 0.2494], ["H", 0.3333, 0.5, 0.2494], ["H", 0.5, 0.8333, 0.2494], ["H", 0.6667, 0.6667, 0.2494], ["H", 0.6667, 0.1667, 0.2494], ["H", 0.8333, 0.5, 0.2494], ["H", 0.0, 0.8333, 0.2494], ["H", 1.0, 0.3333, 0.2494], ["O", 0.02, 0.7678, 0.8771], ["O", 0.6703, 0.4976, 0.8494], ["O", 0.363, 0.6625, 0.6197], ["Sc", 0.4212, 0.7644, 0.8137], ["Sc", 0.0674, 0.3915, 0.8235], ["O", 0.4168, 0.3399, 0.9002], ["O", 0.5902, 0.9105, 0.9047], ["La", 0.741, 0.9446, 0.7127], ["N", 0.3909, 0.4758, 0.6711], ["O", 0.0856, 0.3629, 0.7825], ["O", 0.1925, 0.3211, 0.8442], ["O", 0.4079, 0.0625, 0.7732], ["La", 0.6102, 0.5501, 0.7012], ["O", 0.5295, 0.8901, 0.7381], ["O", 0.1874, 0.8546, 0.9598], ["O", 0.8731, 0.2447, 0.8357], ["O", 0.0314, 0.1118, 0.6761], ["N", 0.3432, 0.1674, 0.6234], ["O", 0.8066, 0.1131, 0.6195], ["La", 0.7341, 0.3712, 0.8099], ["O", 0.222, 0.3192, 0.9645], ["La", 0.703, 0.0287, 0.8459], ["La", 0.2826, 0.9722, 0.8806], ["O", 0.2353, 0.7422, 0.6669], ["O", 0.5975, 0.4598, 0.7902], ["Sc", 0.4677, 0.6784, 0.7499], ["La", 0.1331, 0.023, 0.7103], ["O", 0.283, 0.2555, 0.7932], ["O", 0.3143, 0.028, 0.6784], ["La", 0.4397, 0.8978, 0.9383], ["La", 0.7666, 0.3162, 0.7206], ["O", 0.5615, 0.3149, 0.7105], ["Sc", 0.1202, 0.2047, 0.7684], ["O", 0.8079, 0.4355, 0.911], ["La", 0.6079, 0.3286, 0.8816], ["O", 0.277, 0.6362, 0.7303], ["La", 0.3664, 0.8614, 0.7054], ["O", 0.7818, 0.1274, 0.7382], ["La", 0.8644, 0.0262, 0.9275], ["O", 0.4706, 0.9819, 0.6203], ["O", 0.5193, 0.4984, 0.9611], ["Sc", 0.1967, 0.9187, 0.7756], ["La", 0.8829, 0.3141, 0.646], ["O", 0.4408, 0.1025, 0.9176], ["La", 0.2214, 0.9144, 0.6367], ["O", 0.9905, 0.0004, 0.96], ["La", 0.7814, 0.7344, 0.8639], ["Sc", 0.1884, 0.5717, 0.643], ["O", 0.6784, 0.1384, 0.6711], ["La", 0.2232, 0.2588, 0.6462], ["O", 0.9743, 0.5042, 0.8121], ["O", 0.0466, 0.9888, 0.7684], ["O", 0.5525, 0.714, 0.8439], ["La", 0.0117, 0.6516, 0.6919], ["O", 0.0632, 0.456, 0.6778], ["O", 0.6989, 0.6739, 0.6614], ["O", 0.7893, 0.7617, 0.9119], ["Sc", 0.6769, 0.678, 0.9453], ["La", 0.3969, 0.7084, 0.8777], ["La", 0.4426, 0.4738, 0.8196], ["O", 0.7951, 0.4708, 0.6746], ["O", 0.6669, 0.8388, 0.9615], ["La", 0.3932, 0.2621, 0.9424], ["O", 0.2556, 0.7753, 0.909], ["O", 0.0356, 0.9839, 0.6171], ["O", 0.333, 0.6668, 0.9614], ["O", 0.8317, 0.662, 0.9621], ["La", 0.1135, 0.7196, 0.833], ["N", 0.3802, 0.8786, 0.8487], ["Sc", 0.5166, 0.6428, 0.6436], ["O", 0.4291, 0.6241, 0.7886], ["La", 0.4523, 0.2966, 0.7565], ["O", 0.5562, 0.1927, 0.8422], ["O", 0.6679, 0.7438, 0.739], ["O", 0.8641, 0.9472, 0.8449], ["O", 0.6666, 0.8323, 0.6198], ["Sc", 0.2113, 0.2952, 0.8846], ["La", 0.7964, 0.5729, 0.6317], ["Sc", 0.7966, 0.3437, 0.9454], ["O", 0.5788, 0.8452, 0.6736], ["O", 0.9804, 0.4963, 0.9607], ["La", 0.8695, 0.7463, 0.7561], ["O", 0.6735, 0.2704, 0.7654], ["La", 0.1031, 0.5858, 0.7667], ["O", 0.8192, 0.178, 0.9594], ["Sc", 0.4264, 0.028, 0.8176], ["O", 0.9087, 0.5523, 0.7361], ["O", 0.1748, 0.1012, 0.8744], ["Sc", 0.5989, 0.0553, 0.7656], ["La", 0.2299, 0.423, 0.7083], ["O", 0.2159, 0.9716, 0.8206], ["O", 0.6185, 0.2948, 0.9641], ["N", 0.6999, 0.3348, 0.6217], ["La", 0.0958, 0.0855, 0.8299], ["O", 0.1732, 0.8453, 0.7336], ["N", 0.2118, 0.2293, 0.7328], ["La", 0.1643, 0.4561, 0.9373], ["O", 0.2805, 0.4943, 0.8992], ["O", 0.0472, 0.2358, 0.9109], ["La", 0.5302, 0.232, 0.6582], ["O", 0.5508, 0.5212, 0.617], ["Sc", 0.6208, 0.9763, 0.6412], ["La", 0.8781, 0.9086, 0.6521], ["O", 0.2739, 0.785, 0.7911], ["O", 0.4398, 0.4998, 0.7335], ["O", 0.1369, 0.3657, 0.6194], ["N", 0.0238, 0.5645, 0.6215], ["O", 0.9987, 0.7875, 0.6569], ["N", 0.5824, 0.9784, 0.804], ["La", 0.0053, 0.7105, 0.9252], ["O", 0.0161, 0.7367, 0.7878], ["O", 0.9032, 0.8348, 0.7103], ["O", 0.2367, 0.5916, 0.8356]]}, "definitions": "The barrier for holes is the channel's valence edge less the insulator's, and that for electrons is the insulator's conduction edge less the channel's. By our own rule, the glass's valence edge passes over one filled level for every 20 anions, which in oxides usually puts it 0.2 to 0.7 eV under the highest, and with nitrogen can put it further. Its conduction edge passes over up to as many empty levels that are spread over fewer than ten atoms.", "run_times": ["r²SCAN and HSE06 on the channel's crystal (4 atoms): 11 s on 16 vCPUs (Intel Xeon).", "melt, quench and vibrations of the glass with PET-MAD, 6 runs (97 atoms): 1,941 to 2,314 s each on 4 vCPUs (AMD EPYC).", "r²SCAN relaxation of the glass in the DFT code, 6 runs (97 atoms): 365 to 1,195 s each on 16 vCPUs (Intel Xeon).", "levels of the glass in the DFT code, once with HSE06 and twice with dielectric-dependent PBE0, 6 runs (97 atoms): 465 to 896 s each on 16 vCPUs (Intel Xeon).", "melt and quench of the insulator on the channel with PET-MAD, 10 runs (281 atoms): 488 to 1,452 s each on 16 vCPUs (AMD EPYC, Intel Xeon).", "r²SCAN relaxation of the stack in the DFT code, 10 runs (371 atoms): 765 to 2,161 s each on 16 vCPUs (Intel Xeon)."]}